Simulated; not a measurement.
{"formula": "Ce2CoTiS5", "space_group": "Cmc2_1", "property": "magnetic ground state among collinear orders", "method": {"name": "r²SCAN", "program": "dft", "known_error": "On compounds of Ce, Yb and the actinides in our tests, it told rightly whether a magnet has a net moment or is an antiferromagnet in 29 of 41, and gave moments to 30 of 43 that have no magnetic order. Its competing phases and elements may have used any of our builds. Put on one zero, their energies agreed within 0.13 meV per atom in nine of ten, but about one magnetic run in fifty ended in another state."}, "notes": ["The moments are spins alone, and a site's is that within a sphere whose radius is about 0.4 of its atom's shortest bond.", "A label such as Ce1 counts that element's sites, in the structure's order.", "r²SCAN leaves the 4f electron of trivalent Ce at the Fermi level, which can make an insulator a metal. A partly filled 4f shell has several states in r²SCAN, and a calculation can end in one that is up to 0.1 eV per atom above the lowest.", "r²SCAN's large moments can open a gap in a chalcogenide or pnictide of Fe, Co or Ni that is really a metal, as FeSe is, though a real gap may also be over twice as wide.", "The moment on Ce is the spin alone, without the orbital moment, which opposes the spin and is usually larger.", "r²SCAN puts the magnetic metals Cr, Fe and Co too low in energy beside many of their compounds, so this crystal's energy above the hull may be too high."], "caution": "Some of these results are doubtful; see the notes after them.", "values": {"magnetic_order": "ferrimagnetic", "kind_of_order_is_decided_in_this_method": true, "net_moment_μB_per_formula_unit": 2.0, "magnetisation_T": 0.13, "site_moments_μB": {"Ce1": 0.98, "Ce2": 0.99, "Co": [1.74, -1.77], "Ti": [0.65, -0.65], "S1": [0.02, -0.02], "S5": [0.0, -0.03]}, "list_of_orders": [{"order": "spins opposed in half of the Co–Ti pairs at 2.80 Å, none of the Co–Co pairs at 6.17 Å, all of the Co–Ti pairs at 6.32 Å, all of the Ce1–Ce1 pairs at 3.82 Å and none of the Ce1–Ce2 pairs at 4.32 Å", "energy_meV_per_magnetic_atom": -49}, {"order": "spins opposed in half of the Co–Ti pairs at 2.80 Å, none of the Co–Co pairs at 6.17 Å, none of the Co–Ti pairs at 6.32 Å, all of the Ce1–Ce1 pairs at 3.82 Å and none of the Ce1–Ce2 pairs at 4.32 Å", "energy_meV_per_magnetic_atom": -49}, {"order": "spins opposed in half of the Co–Ti pairs at 2.80 Å, none of the Co–Co pairs at 6.17 Å, all of the Co–Ti pairs at 6.32 Å, all of the Ce1–Ce1 pairs at 3.82 Å and all of the Ce1–Ce2 pairs at 4.32 Å", "energy_meV_per_magnetic_atom": -49}, {"order": "spins opposed in all of the Co–Ti pairs at 2.80 Å, none of the Co–Co pairs at 6.17 Å, all of the Co–Ti pairs at 6.32 Å, none of the Ce1–Ce1 pairs at 3.82 Å and all of the Ce1–Ce2 pairs at 4.32 Å", "energy_meV_per_magnetic_atom": -10.6}, {"order": "Ce and Ti opposed to Co (spins opposed in all of the Co–Ti pairs at 2.80 Å, none of the Co–Co pairs at 6.17 Å, all of the Co–Ti pairs at 6.32 Å, none of the Ce1–Ce1 pairs at 3.82 Å and none of the Ce1–Ce2 pairs at 4.32 Å)", "energy_meV_per_magnetic_atom": -4.7}, {"order": "Ce and Co opposed to Ti (spins opposed in all of the Co–Ti pairs at 2.80 Å, none of the Co–Co pairs at 6.17 Å, all of the Co–Ti pairs at 6.32 Å, none of the Ce1–Ce1 pairs at 3.82 Å and none of the Ce1–Ce2 pairs at 4.32 Å)", "energy_meV_per_magnetic_atom": -2.9}]}, "structure": {"cell": {"a": 3.885, "b": 16.37, "c": 11.344}, "sites": [["Ce", "4a", 0, 0.1269, 0], ["Ce", "4a", 0, 0.1186, 0.3835], ["Co", "4a", 0, 0.4317, 0.1378], ["Ti", "4a", 0, 0.1895, 0.6966], ["S", "4a", 0, 0.0466, 0.7311], ["S", "4a", 0, 0.3057, 0.0512], ["S", "4a", 0, 0.2947, 0.347], ["S", "4a", 0, 0.3477, 0.6939], ["S", "4a", 0, 0.5002, 0.9627]], "relaxed_in": "r²SCAN", "starting_structure": "a calculated one from the Alexandria database"}, "ground_state": {"method": "r²SCAN", "program": "dft", "energy_above_hull_meV_per_atom": 26}, "notes_on_the_results": {"notes": ["By their coarse meshes of k-points, the list's energies can be several meV off.", "The crystal's relaxation moved far from the starting structure.", "Co and Ti spins are opposed in half of the Co–Ti pairs at 2.86 Å and in all of the Co–Co pairs at 3.88 Å.", "This is the lowest state found from 55 collinear starts. The list's distances and energies, per Ce or Co or Ti atom, are from rougher runs with fewer k-points, on the structure to which parallel spins first relaxed. The order that ends lowest has half of Co–Ti at 2.80 Å, none of Co–Co at 6.17 Å, none of Co–Ti at 6.32 Å, none of Ce1–Ce1 at 3.82 Å and none of Ce1–Ce2 at 4.32 Å opposed. With the two compared states relaxed and with the full k-points, this state lies 54 meV per Ce or Co or Ti atom below the state that parallel spins led to. Some spins of a parallel start turned over by themselves, so there is no relaxed parallel state to compare with. The list leaves out further states, from −49 up. In the list, the states at −10.6, −4.7 and −2.9 are metals.", "In its magnetic order, a distortion shifts atoms by up to 0.07 Å, which is averaged out in the structure that is given. Before that averaging, Co has 4 S at 2.22 to 2.29 Å."]}}